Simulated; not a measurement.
{"formula": "SnTe2Se", "space_group": "Cmcm", "property": "orbital make-up of the electronic states", "method": {"name": "r²SCAN+rVV10, with Löwdin's projections of the states", "program": "our DFT code", "known_error": "In our tests on 61 crystals, our DFT code and VASP agreed within 0.05 eV on a centre and 1 point on a share nine times in ten, but another choice of orbitals often changes a share by 10 to 60% of itself, and typically moves a centre by 0.1 eV, or by 0.3 for an early metal's d and 0.7 for a metal's p."}, "notes": ["Our DFT code projects the states on free atoms' orbitals, made orthogonal by Löwdin's method, and our own script averages over energy, so counts and shares are approximate.", "A shell's centre is the mean energy of the middle 80% of its filled states, over all its element's atoms, and its marks are the means around their 10% and 90% points. Its count includes its share of the bonds, so a formally empty shell has one too.", "Energies are from the Fermi level, and states are counted down to −17 eV. A shell may have gaps between its marks, so its centre is a mean and needn't be a level. Weight in a distant band can pull a mark far out, and the centre too.", "Densities of states are of both spins, and are converged to about 5%, except beside narrow peaks and in dips. Those at the Fermi level are averaged over about 0.1 eV, so beside a steep edge they take in its tail.", "The rest of the states lies in shells that aren't named, such as most elements' outer s, or in no orbital, as between the atoms.", "These states are calculated without spin–orbit coupling, which would split Se 4p, Sn 5p and Te 5p."], "values": {"filled_shells": {"Sn 5s": {"electrons_per_atom": 1.8, "centre_eV": -6.0, "lower_mark_eV": -9.1, "upper_mark_eV": -0.7}, "Sn 5p": {"electrons_per_atom": 1.8, "centre_eV": null, "lower_mark_eV": null, "upper_mark_eV": -1.2}, "Te 5s": {"electrons_per_atom": 1.9, "centre_eV": -11.39, "lower_mark_eV": -13.3, "upper_mark_eV": -6.6}, "Te 5p": {"electrons_per_atom": 4.0, "centre_eV": -3.08, "lower_mark_eV": -6.7, "upper_mark_eV": -0.7}, "Se 4p": {"electrons_per_atom": 4.5, "centre_eV": -3.01, "lower_mark_eV": -6.5, "upper_mark_eV": -0.9}}, "states_at_the_fermi_level_per_eV_per_atom": 0.36, "mean_states_per_eV_per_atom_in_ranges_from_the_fermi_level": {"−1.5 to 0 eV": 0.56, "−0.3 to 0 eV": 0.46, "0 to 0.3 eV": 0.3, "0 to 1.5 eV": 0.28}, "shares_at_the_fermi_level_percent": {"Te 5p": 54, "Se 4p": 21, "Sn 5s": 12, "Sn 5p": 6, "Te 5s": 3, "the rest": 3}, "states_at_the_fermi_level_per_eV_per_atom_of_its_element": {"Sn 5s": 0.17, "Sn 5p": 0.084, "Te 5s": 0.023, "Te 5p": 0.4, "Se 4p": 0.31}}, "structure": {"cell": {"a": 4.122, "b": 28.124, "c": 4.214}, "sites": [["Sn", "4c", 0, 0.1989, 0.25], ["Te", "4c", 0, 0.0813, 0.25], ["Te", "4c", 0, 0.4441, 0.25], ["Se", "4c", 0, 0.3001, 0.25]], "relaxed_in": "r²SCAN+rVV10", "starting_structure": "a calculated one from the Alexandria database"}, "ground_state": {"method": "r²SCAN+rVV10", "program": "our DFT code", "energy_above_hull_meV_per_atom": 69, "magnetic_order": "none"}, "notes_on_the_results": {"notes": ["Part of Sn 5p lies far down, among the s bands, which pull its lower mark down to −12.7 eV, and can pull its centre too, which comes out at −4.28 eV, so neither is given as a value.", "Within 1.5 eV of the Fermi level the density of states, per eV and atom and averaged over about 0.1 eV, is highest (0.67) at −1.10 eV. Within 1.5 eV of the Fermi level it is lowest (0.23) at +0.70 eV."]}, "run_times": {"this_property": ["Our DFT code, r²SCAN+rVV10 single point with density of states (8 atoms, 9×9×9 k-mesh, 16×16×16 k-mesh for the density of states): 61 s on 16 vCPUs (AMD EPYC)."]}}